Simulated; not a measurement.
{"material": "HfO2 with La on 12.5% of the cation sites, Ce on 6.25% of the cation sites and compensating vacancies on 3.12% of the O sites, stress-free", "wanted": "its permittivity, stiffness and piezoelectric constants", "series": ["Fluorite oxides with 4 La on cation sites, 2 Ce on cation sites and 2 anion vacancies, in a cell of 32 formula units, stress-free: the host changes", "HfO2 with 4 X on cation sites, 2 Ce on cation sites and 2 anion vacancies, in a cell of 32 formula units, stress-free: the element X changes", "HfO2 with 4 La on cation sites, 2 X on cation sites and 2 anion vacancies, in a cell of 32 formula units, stress-free: the element X changes", "HfO2 with 2n La on cation sites, n Ce on cation sites and n anion vacancies, in a cell of 32 formula units, stress-free: the number n changes"], "method": "Plane-wave PAW DFT in our DFT code, at 0 K, in a neutral periodic cell of 32 formula units, Hf26La4Ce2O62, with a smooth cutoff centred at 570 eV (510 in HSE06). Structures were searched with the learned potential PET-MAD, and relaxed on the forces of r²SCAN+rVV10. The cations are in one fixed quasi-random arrangement. Vacancies and guest anions are on the lowest sites that a search of each stress-free phase found. The search for the tetragonal phase leans against forms in which Hf and Zr lose their eighth bond, so such a form can lie lower. The cell's edges are relaxed and its angles held, but for the monoclinic one. Values in r²SCAN, PBEsol, LDA and HSE06 are each relaxed again in that functional, on its own lattice. Gaps are between the last filled and the first empty level on four k-points that include Γ, after a search for lower electronic states. Optical permittivities and Born charges are by perturbation theory, on k-points that our DFT code refines. The ions' harmonic response, the stiffness and the Berry phases are by finite differences on the k-point (¼, ¼, ¼), and in HSE06 on those four points.", "definitions": "Permittivities are relative and at fixed strain, stiffnesses are at fixed field, and piezoelectric constants are the proper ones. All are those of one domain, with no part from moving walls, hopping defects or a change of phase. Axes 1, 2 and 3 are x, y and z, which lie along or near each cell's a, b and c. In the polar phase a is the long axis, and c points along the polarisation as counted from the fluorite structure. The tetragonal phase has a cell like the fluorite's, and its fourfold axis is that of its largest shift, which is usually a. d33f is along c, with the plane across it clamped. A mean is a third of the trace. The effective polar frequency is that at which one vibration with all the Born charges' strength would give the ions' part of the permittivity. The shifts are means along axis 3, for a field or a strain along it, and linearity is tested only there. Coordinations are Hoppe's effective ones.", "known_errors": ["Mean errors of r²SCAN+rVV10 against measurements at room temperature, with marks that were set beforehand: monoclinic and polar fluorites' static permittivity, 17% on 4 values (mark 25%); bulk yttria-stabilised zirconia's static permittivity, 21% on 4 values (mark 20%) and 44% on 1 change with doping, which misses; doped tetragonal and cubic films' static permittivity, 41% on 6 values (mark 25%), which misses; yttria-stabilised zirconia's optical permittivity, 9% on 1 value (mark 10%).", "For HfO2 and its alloys alone, the sizes were off by these amounts: static permittivity −31 to +145% (8 values).", "For ZrO2 and its alloys alone, the sizes were off by these amounts: static permittivity −11 to +27% (6 values); optical permittivity +9% (1 value).", "Laboratories differ by up to about half on these permittivities. Stiffnesses, piezoelectric constants, strained films and uncompensated vacancies weren't checked against measurements.", "Against denser k-meshes, in one or two doped cells, the semilocal permittivities, stiffnesses and e33 moved by 0.2% at most, and the shears' e by under 2%, but the one k-point splits tetragonal HfO2's two equal principal values by up to 6%.", "In 16 polar cells VASP, along our DFT code's patterns of shifts, differed on average by 2.9% in the ions' part of ε33, 3.7% in e33 and 0.6% in C33.", "In 3 doped hafnias, the standard deviation between two or three quasi-random arrangements was 0 to 2% in the monoclinic phase's mean static permittivity, 1 to 5% in the polar one's, 18 to 39% in the tetragonal one's and 7 to 43% in e33.", "In 5 doped zirconias, the standard deviation between two or three quasi-random arrangements was 0 to 1% in the monoclinic phase's mean static permittivity, 1 to 10% in the polar one's, 2 to 7% in the tetragonal one's and 3 to 32% in e33."], "doubts": ["Some of these results are doubtful; see the notes after them."], "phases": {"polar orthorhombic (Pca2₁)": {"mean_static_permittivity": {"r²SCAN+rVV10": 24.8, "r²SCAN": 26.1, "PBEsol": 26.7, "LDA": 25.6, "HSE06": 25.5}, "static_permittivity_11_22_33": {"r²SCAN+rVV10": [22.2, 25.6, 26.6], "r²SCAN": [23.0, 27.1, 28.3], "PBEsol": [23.8, 27.6, 28.8], "LDA": [22.8, 26.1, 27.8], "HSE06": [22.0, 26.1, 28.3]}, "mean_optical_permittivity": {"r²SCAN+rVV10": 4.83, "r²SCAN": 4.8, "PBEsol": 5.26, "LDA": 5.29, "HSE06": 4.43}, "e33_C_per_m2": {"r²SCAN+rVV10": -0.71, "r²SCAN": -0.77, "PBEsol": -0.67, "LDA": -0.69, "HSE06": -0.95}, "e31_C_per_m2": {"r²SCAN+rVV10": -0.8, "r²SCAN": -1.22, "PBEsol": -0.65, "LDA": -0.16, "HSE06": -1.38}, "e32_C_per_m2": {"r²SCAN+rVV10": -0.75, "r²SCAN": -0.91, "PBEsol": -0.73, "LDA": -0.58, "HSE06": -0.98}, "e15_C_per_m2": {"r²SCAN+rVV10": 0.12, "r²SCAN": 0.07, "PBEsol": 0.17, "LDA": 0.31, "HSE06": 0.03}, "e24_C_per_m2": {"r²SCAN+rVV10": 0.49, "r²SCAN": 0.46, "PBEsol": 0.53, "LDA": 0.57, "HSE06": 0.37}, "d33_pm_per_V": {"r²SCAN+rVV10": -1.0, "r²SCAN": -0.8, "PBEsol": -1.1, "LDA": -1.7, "HSE06": -1.3}, "d31_pm_per_V": {"r²SCAN+rVV10": -1.4, "r²SCAN": -3.0, "PBEsol": -0.9, "LDA": 1.0, "HSE06": -3.5}, "d32_pm_per_V": {"r²SCAN+rVV10": -1.1, "r²SCAN": -1.2, "PBEsol": -1.2, "LDA": -1.1, "HSE06": -1.0}, "d15_pm_per_V": {"r²SCAN+rVV10": 1.7, "r²SCAN": 1.1, "PBEsol": 2.8, "LDA": 4.7, "HSE06": 0.6}, "d24_pm_per_V": {"r²SCAN+rVV10": 6.5, "r²SCAN": 6.4, "PBEsol": 7.6, "LDA": 7.6, "HSE06": 5.1}, "d33f_pm_per_V": {"r²SCAN+rVV10": -1.88, "r²SCAN": -2.07, "PBEsol": -1.82, "LDA": -1.78, "HSE06": -2.53}, "C11_C22_C33_GPa": {"r²SCAN+rVV10": [339, 379, 374], "r²SCAN": [313, 369, 367], "PBEsol": [326, 365, 361], "LDA": [357, 389, 383], "HSE06": [307, 376, 372]}, "C23_C13_C12_GPa": {"r²SCAN+rVV10": [139, 115, 133], "r²SCAN": [133, 103, 120], "PBEsol": [135, 114, 130], "LDA": [147, 131, 146], "HSE06": [129, 96, 114]}, "C44_C55_C66_GPa": {"r²SCAN+rVV10": [77, 70, 87], "r²SCAN": [74, 64, 84], "PBEsol": [72, 63, 83], "LDA": [78, 68, 90], "HSE06": [75, 62, 85]}, "Hill_bulk_and_shear_moduli_GPa": {"r²SCAN+rVV10": [206, 91], "r²SCAN": [194, 88], "PBEsol": [200, 86], "LDA": [219, 92], "HSE06": [191, 89]}, "gap_eV": {"r²SCAN+rVV10": 1.93, "r²SCAN": 1.9, "PBEsol": 1.7, "LDA": 1.73, "HSE06": 3.55}, "lattice_constants_A": {"r²SCAN+rVV10": [5.266, 5.15, 5.154], "r²SCAN": [5.286, 5.163, 5.169], "PBEsol": [5.257, 5.146, 5.149], "LDA": [5.208, 5.105, 5.107], "HSE06": [5.282, 5.161, 5.166]}, "what_explains_them_in_r²SCAN+rVV10": {"volume_per_cation_site_A3": 34.95, "density_g_per_cm3": 9.605, "by_element": {"La": {"coordination": 7.1, "bond_A": 2.421, "bader_charge_e": 2.15, "mean_born_charge_e": 4.25, "shift_against_O_pm_per_MV_per_cm": 1.11, "shift_against_O_pm_per_percent_of_strain": -0.78}, "Hf": {"coordination": 6.5, "bond_A": 2.13, "bader_charge_e": 2.72, "mean_born_charge_e": 5.22, "shift_against_O_pm_per_MV_per_cm": 0.92, "shift_against_O_pm_per_percent_of_strain": -0.53}, "Ce": {"coordination": 7.4, "bond_A": 2.321, "bader_charge_e": 2.4, "mean_born_charge_e": 5.26, "shift_against_O_pm_per_MV_per_cm": 0.95, "shift_against_O_pm_per_percent_of_strain": -0.94}, "O": {"coordination": 3.3, "bond_A": 2.155, "bader_charge_e": -1.36, "mean_born_charge_e": -2.63}}, "largest_shear_stress_that_the_held_shape_leaves_GPa": 1.2, "anions'_mean_polar_shift_A": 0.185, "vacancies'_and_guest_anions'_sites": [{"what": "anion vacancy", "bonded_sites": ["Hf", "Hf", "Hf"], "nearest_dopant_A": 3.5, "nearest_vacancy_A": 3.0}, {"what": "anion vacancy", "bonded_sites": ["Hf", "Hf", "La"], "nearest_dopant_A": 2.1, "nearest_vacancy_A": 3.0}], "effective_polar_frequency_per_cm": 272, "ions'_part_of_the_permittivity_33": {"linear": 21.8, "between fields of ±1 MV/cm": 21.8}, "with_the_ions_clamped": {"e33_C_per_m2": 0.39, "C33_GPa": 420}, "ions'_part_of_e33_C_per_m2": {"linear": -1.1, "between strains of ±0.5%": -1.1}}}, "tetragonal (P4₂/nmc)": {"mean_static_permittivity": {"r²SCAN+rVV10": 36.4, "r²SCAN": 26.6, "PBEsol": 29.1, "LDA": 29.7, "HSE06": 25.9}, "static_permittivity's_principal_values": {"r²SCAN+rVV10": [26.2, 27.3, 55.8], "r²SCAN": [23.8, 26.9, 29.2], "PBEsol": [26.2, 30.0, 31.1], "LDA": [27.2, 29.3, 32.5], "HSE06": [22.9, 26.8, 28.0]}, "mean_optical_permittivity": {"r²SCAN+rVV10": 4.85, "r²SCAN": 4.79, "PBEsol": 5.28, "LDA": 5.33, "HSE06": 4.42}, "gap_eV": {"r²SCAN+rVV10": 1.76, "r²SCAN": 1.72, "PBEsol": 1.54, "LDA": 1.61, "HSE06": 3.45}, "lattice_constants_A": {"r²SCAN+rVV10": [5.251, 5.164, 5.132], "r²SCAN": [5.291, 5.191, 5.142], "PBEsol": [5.248, 5.162, 5.125], "LDA": [5.169, 5.116, 5.086], "HSE06": [5.281, 5.187, 5.142]}, "share_of_Hf_and_Zr_with_eight_bonds_of_those_that_vacancies_allow": {"r²SCAN+rVV10": 0.31, "r²SCAN": 0.1, "PBEsol": 0.26, "LDA": 0.41, "HSE06": 0.15}, "no_value": {"r²SCAN+rVV10": "It's unstable against some strain, so nothing that rests on its stiffness is given."}, "what_explains_them_in_r²SCAN+rVV10": {"volume_per_cation_site_A3": 34.79, "density_g_per_cm3": 9.648, "by_element": {"La": {"coordination": 7.3, "bond_A": 2.432, "bader_charge_e": 2.15, "mean_born_charge_e": 4.25, "shift_against_O_pm_per_MV_per_cm": 1.38}, "Hf": {"coordination": 6.6, "bond_A": 2.135, "bader_charge_e": 2.72, "mean_born_charge_e": 5.23, "shift_against_O_pm_per_MV_per_cm": 1.06}, "Ce": {"coordination": 7.1, "bond_A": 2.32, "bader_charge_e": 2.41, "mean_born_charge_e": 5.31, "shift_against_O_pm_per_MV_per_cm": 1.53}, "O": {"coordination": 3.3, "bond_A": 2.161, "bader_charge_e": -1.36, "mean_born_charge_e": -2.64}}, "largest_shear_stress_that_the_held_shape_leaves_GPa": 0.4, "anions'_mean_tetragonal_shift_along_a_b_c_A": [0.17, 0.0, 0.01], "vacancies'_and_guest_anions'_sites": [{"what": "anion vacancy", "bonded_sites": ["Hf", "Hf", "Hf", "La"], "nearest_dopant_A": 2.1, "nearest_vacancy_A": 3.3}, {"what": "anion vacancy", "bonded_sites": ["Hf", "Hf", "Hf", "La"], "nearest_dopant_A": 2.1, "nearest_vacancy_A": 3.3}], "effective_polar_frequency_per_cm": 216, "ions'_part_of_the_permittivity_33": {"linear": 26.9, "between fields of ±1 MV/cm": 26.3}}}, "monoclinic (P2₁/c)": {"mean_static_permittivity": {"r²SCAN+rVV10": 20.1, "r²SCAN": 20.8, "PBEsol": 21.2, "LDA": 19.9, "HSE06": 20.1}, "static_permittivity's_principal_values": {"r²SCAN+rVV10": [17.2, 21.2, 22.1], "r²SCAN": [17.8, 21.8, 22.8], "PBEsol": [18.2, 22.1, 23.2], "LDA": [17.2, 20.9, 21.7], "HSE06": [17.6, 20.8, 21.9]}, "mean_optical_permittivity": {"r²SCAN+rVV10": 4.69, "r²SCAN": 4.65, "PBEsol": 5.08, "LDA": 5.12, "HSE06": 4.29}, "Hill_bulk_and_shear_moduli_GPa": {"r²SCAN+rVV10": [165, 81]}, "gap_eV": {"r²SCAN+rVV10": 2.06, "r²SCAN": 2.03, "PBEsol": 1.82, "LDA": 1.86, "HSE06": 3.75}, "lattice_constants_A": {"r²SCAN+rVV10": [5.347, 5.172, 5.259], "r²SCAN": [5.38, 5.196, 5.261], "PBEsol": [5.35, 5.179, 5.25], "LDA": [5.284, 5.128, 5.218], "HSE06": [5.383, 5.207, 5.254]}, "what_explains_them_in_r²SCAN+rVV10": {"angles_deg": [90.0, 90.0, 97.7], "volume_per_cation_site_A3": 36.03, "density_g_per_cm3": 9.316, "by_element": {"La": {"coordination": 6.5, "bond_A": 2.397, "bader_charge_e": 2.15, "mean_born_charge_e": 4.28, "shift_against_O_pm_per_MV_per_cm": 0.8}, "Hf": {"coordination": 6.4, "bond_A": 2.123, "bader_charge_e": 2.71, "mean_born_charge_e": 5.13, "shift_against_O_pm_per_MV_per_cm": 0.63}, "Ce": {"coordination": 6.6, "bond_A": 2.273, "bader_charge_e": 2.38, "mean_born_charge_e": 5.33, "shift_against_O_pm_per_MV_per_cm": 0.69}, "O": {"coordination": 3.2, "bond_A": 2.146, "bader_charge_e": -1.35, "mean_born_charge_e": -2.6}}, "largest_shear_stress_that_the_held_shape_leaves_GPa": 0.7, "vacancies'_and_guest_anions'_sites": [{"what": "anion vacancy", "bonded_sites": ["Ce", "Hf", "La"], "nearest_dopant_A": 2.0, "nearest_vacancy_A": 8.7}, {"what": "anion vacancy", "bonded_sites": ["Hf", "Hf", "La"], "nearest_dopant_A": 2.1, "nearest_vacancy_A": 8.7}], "effective_polar_frequency_per_cm": 305, "ions'_part_of_the_permittivity_33": {"linear": 16.3, "between fields of ±1 MV/cm": 16.4}}}}, "changes": {"from": "HfO2, stress-free", "the polar phase's mean static permittivity": {"r²SCAN+rVV10": 3.9, "r²SCAN": 4.5, "PBEsol": 4.4, "LDA": 4.5, "HSE06": 4.7, "methods_agree_on_the_sign": "yes"}, "the polar phase's e33, in C/m²": {"r²SCAN+rVV10": 0.69, "r²SCAN": 0.5, "PBEsol": 0.67, "LDA": 0.78, "HSE06": 0.35, "methods_agree_on_the_sign": "yes"}, "the polar phase's d33 with its plane clamped, in pm/V": {"r²SCAN+rVV10": 1.54, "r²SCAN": 1.03, "PBEsol": 1.6, "LDA": 1.86, "HSE06": 0.58, "methods_agree_on_the_sign": "yes"}, "the tetragonal phase's mean static permittivity": {"r²SCAN+rVV10": -43.2, "r²SCAN": -95.5, "PBEsol": -56.3, "LDA": -26.5, "HSE06": -55.4, "methods_agree_on_the_sign": "yes"}, "the monoclinic phase's mean static permittivity": {"r²SCAN+rVV10": 2.8, "r²SCAN": 3.2, "PBEsol": 3.0, "LDA": 2.4, "HSE06": 3.1, "methods_agree_on_the_sign": "yes"}}, "r²SCAN+rVV10_structure_of_the_polar_phase": {"cell_A": [[10.532, 0.0, 0.0], [0.0, 10.301, 0.0], [0.0, 0.0, 10.308]], "fractional_positions": {"La": "0.0004 0.9841 0.9896; 0.4979 0.5069 0.4828; 0.5005 0.2505 0.2373; 0.2520 0.4984 0.7535", "Hf": "0.9852 0.9963 0.5046; 0.9920 0.7446 0.7345; 0.0199 0.7559 0.2619; 0.9853 0.4800 0.0125; 0.9888 0.4858 0.4999; 0.0104 0.2543 0.7512; 0.0190 0.2492 0.2528; 0.7606 0.9930 0.7464; 0.7727 0.9876 0.2515; 0.7337 0.7569 0.0132; 0.7390 0.7628 0.5027; 0.7694 0.4846 0.2525; 0.7373 0.2484 0.9957; 0.7352 0.2510 0.4939; 0.4770 0.9974 0.9925; 0.4919 0.9938 0.4979; 0.5171 0.7634 0.2521; 0.5088 0.4937 0.9978; 0.5128 0.2583 0.7454; 0.2658 0.0135 0.7310; 0.2661 0.9885 0.2604; 0.2488 0.7581 0.0098; 0.2354 0.7655 0.5140; 0.2444 0.4957 0.2550; 0.2362 0.2627 0.0051; 0.2351 0.2633 0.5003", "Ce": "0.7601 0.4975 0.7478; 0.5015 0.7582 0.7546", "O": "0.8445 0.8379 0.8608; 0.8827 0.8641 0.6200; 0.8730 0.8502 0.3761; 0.8861 0.8355 0.1309; 0.9506 0.5826 0.8379; 0.8606 0.6171 0.5857; 0.9291 0.5894 0.3251; 0.8315 0.5901 0.0760; 0.8720 0.3458 0.8820; 0.8861 0.3559 0.6230; 0.8726 0.3550 0.3801; 0.8865 0.3519 0.1331; 0.9259 0.0859 0.8008; 0.8189 0.0894 0.5677; 0.9389 0.0849 0.3277; 0.8170 0.0926 0.0836; 0.6101 0.8940 0.8837; 0.6339 0.8944 0.6239; 0.6215 0.8832 0.3819; 0.6381 0.8916 0.1322; 0.6416 0.6320 0.8725; 0.6217 0.6462 0.6197; 0.6693 0.6428 0.3508; 0.5798 0.6512 0.1011; 0.6122 0.3831 0.8708; 0.6393 0.3765 0.6232; 0.6379 0.3834 0.3644; 0.6464 0.3946 0.1109; 0.6842 0.1573 0.8147; 0.5678 0.1557 0.5686; 0.6877 0.1379 0.3324; 0.5724 0.1540 0.0439; 0.3372 0.8856 0.8784; 0.3831 0.8805 0.6241; 0.3635 0.8432 0.3794; 0.3911 0.8558 0.1213; 0.3716 0.6260 0.9202; 0.3582 0.6414 0.6119; 0.4049 0.6066 0.2830; 0.3775 0.3464 0.8784; 0.3763 0.3508 0.6238; 0.3457 0.3690 0.3713; 0.3685 0.4077 0.1110; 0.4314 0.0927 0.8143; 0.3231 0.0996 0.5648; 0.4337 0.0615 0.3246; 0.3284 0.1052 0.0904; 0.1112 0.7902 0.8806; 0.1292 0.8887 0.6398; 0.1180 0.8914 0.3868; 0.1477 0.8737 0.1412; 0.1023 0.6366 0.6083; 0.1673 0.6481 0.3627; 0.1236 0.6231 0.1004; 0.1099 0.3759 0.8869; 0.1217 0.3789 0.6195; 0.1108 0.3877 0.3745; 0.1316 0.3833 0.1319; 0.1710 0.1425 0.8428; 0.0792 0.1455 0.5869; 0.1864 0.1526 0.3331; 0.0829 0.1585 0.0913"}}, "notes_on_the_results": {"doubts": ["In every method the polar cell lies 35 to 38% of the way from the pure phase to the tetragonal phase, so its piezoelectric constants can be far from an undistorted one's.", "In every method the tetragonal cell has distorted with the cell's own period, and only 10 to 41% of the Hf and Zr that could have eight bonds keep them. That can halve its permittivity.", "In r²SCAN+rVV10 the tetragonal cell would deform if it were wholly free, so its permittivity is only that of a held cell. The other methods weren't tested for that."]}, "run_times": ["one phase's search with PET-MAD, and its r²SCAN+rVV10 relaxations in our DFT code, 6 runs (94 atoms): 770 to 4,009 s each on 8 vCPUs (AMD EPYC).", "r²SCAN+rVV10 relaxations and responses to fields and strains, for 3 phases, in our DFT code (94 atoms): 322 s on one H100.", "the phases relaxed again in r²SCAN, in our DFT code, with steps from PET-MAD (94 atoms): 206 s on 8 vCPUs (AMD EPYC).", "r²SCAN relaxations and responses to fields and strains, for 3 phases, in our DFT code (94 atoms): 161 s on one H100.", "the phases relaxed again in PBEsol, in our DFT code, with steps from PET-MAD (94 atoms): 207 s on 8 vCPUs (AMD EPYC).", "PBEsol relaxations and responses to fields and strains, for 3 phases, in our DFT code (94 atoms): 132 s on one H100.", "the phases relaxed again in LDA, in our DFT code, with steps from PET-MAD (94 atoms): 213 s on 8 vCPUs (AMD EPYC).", "LDA relaxations and responses to fields and strains, for 3 phases, in our DFT code (94 atoms): 115 s on one H100.", "HSE06 relaxations and responses to fields and strains, for 3 phases, in our DFT code (94 atoms): 592 s on one H100."]}